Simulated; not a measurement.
{"formula": "FeRhSi", "space_group": "P4/nmm", "property": "plasma frequency and Fermi velocity", "method": {"name": "r²SCAN", "program": "The DFT code and BoltzTraP2 26.3.1", "known_error": "In our tests on 28 metals, its plasma frequencies missed the measured ones by 13% in the median and were mostly too high, most of all in the magnets Fe and FeSn, at 1.7 and 2.6 times the measured."}, "notes": ["BoltzTraP2 interpolated the bands from 6048 irreducible k-points. The sums over the Fermi surface are at 300 K, without spin–orbit coupling. The plasma frequency is Drude's, unscreened. All electrons are taken to have one mean free path λ, which isn't calculated. Correlations that make electrons heavier are left out.", "These are the figures of the magnetic order that is given, and can change much with that order.", "The remaining notes are on the crystal's structure and ground state.", "r²SCAN puts the magnetic metals Cr, Fe and Co too low in energy beside many of their compounds, so one that has been made can seem unstable, most of all where that element is among its competing phases.", "r²SCAN can give a metal moments that are too large, or that the real one lacks, and can choose the wrong order."], "values": {"plasma_frequency_eV": 2.09, "rms_fermi_velocity_1e5_m_per_s": 2.87, "resistivity_times_mean_free_path_1e-16_ohm_m2": 35.3, "lowest_plasma_frequency_eV": 1.39, "highest_plasma_frequency_eV": 2.36, "resistivity_times_mean_free_path_along_best_axis_1e-16_ohm_m2": 26.5, "resistivity_times_mean_free_path_along_worst_axis_1e-16_ohm_m2": 105}, "structure": {"origin_choice": 2, "cell": {"a": 3.474, "c": 6.295}, "sites": [["Fe", "2a", 0.75, 0.25, 0], ["Rh", "2c", 0.25, 0.25, 0.3534], ["Si", "2c", 0.25, 0.25, 0.7246]], "relaxed_in": "r²SCAN", "starting_structure": "a calculated one from the Alexandria database"}, "ground_state": {"method": "r²SCAN", "program": "dft", "energy_above_hull_meV_per_atom": 22, "magnetic_order": "antiferromagnetic"}, "notes_on_the_results": {"notes": ["The plasma frequency is 2.36 eV in the ab plane and 1.39 along c, with a root mean square of 2.09. On their own k-mesh, these sums have 0.26 states per eV and atom at the Fermi level.", "The resistivity times λ is 26.5 × 10⁻¹⁶ Ω m² in the ab plane and 105 along c, with a harmonic mean of 35.3."]}, "run_times": {"this_property": ["r²SCAN single point with band energies, 27 runs (12 atoms, 576 k-points, spin-polarised): from 13 s (bands at 330 k-points) to 37 s (bands at 320 k-points) on 16 vCPUs (AMD EPYC), summing to 12 min.", "BoltzTraP2, band interpolation and Boltzmann transport, 5 runs (12 atoms): from 5 s (12 bands, 63 irreducible k-points) to 53 s (14 bands, 2,210 irreducible k-points) on 4 vCPUs (AMD EPYC), summing to 86 s.", "BoltzTraP2, band interpolation and Boltzmann transport (12 atoms, 14 bands, 6,048 irreducible k-points): 3.1 min on 32 vCPUs (AMD EPYC).", "Together these used 4.9 vCPU-hours."]}}